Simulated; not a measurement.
{"formula": "FeRu4Ir3", "space_group": "Pmn2_1", "property": "relaxed structure and formation energy", "method": {"name": "r²SCAN", "program": "dft", "known_error": "On magnetic metals in our tests, it missed measured formation enthalpies by 0.08 eV per atom and volumes by 2% on average. Its competing phases and elements may have used any of our builds. Put on one zero, their energies agreed within 0.13 meV per atom in nine of ten, but about one magnetic run in fifty ended in another state."}, "notes": ["A learned potential took the relaxation's first steps, and DFT finished it. No distortion of lower symmetry was looked for, except any that an order of spins or orbitals brings, so the crystal may be unstable against one.", "The values with spin–orbit coupling rest on a further run, with no atom moved and the spins started along c. All the others leave it out.", "The hull is built from a list of measured and predicted phases of these elements, in the same method. Most of those were relaxed by a learned potential and then loosely by DFT, which in a few left the potential's cell as it was.", "In our tests the cohesive energies of 22 transition metals missed by 0.4 eV per atom on average, and a compound carries its elements' errors in proportion.", "The states at the Fermi level are averaged over about 0.1 eV.", "A label such as Ru1 counts that element's sites, in the structure's order.", "The formation energy is relative to ferromagnetic bcc Fe, hcp Ru and fcc Ir.", "Our list of phases has no other structure of this formula, so none was compared.", "r²SCAN puts the magnetic metals Cr, Fe and Co too low in energy beside many of their compounds, so one that has been made can seem unstable, most of all where that element is among its competing phases. In our tests, the formation energies of CoSb, Co₂P, Zr₂Co, HfCo₂, FeGe, FeSi and Cr₃Si lay about 0.1 to 0.2 eV per atom above measured ones, but those of Pt's alloys with Cr or Fe (CrPt₃, FePt, FePt₃ and Fe₃Pt) lay about as far below.", "r²SCAN can give a metal moments that are too large, or that the real one lacks, and can choose the wrong order."], "values": {"formation_energy_eV_per_atom": -0.054, "energy_above_hull_meV_per_atom": 39, "cohesive_energy_eV_per_atom": 6.46, "band_gap_eV": 0.0, "states_at_fermi_level_per_eV_per_atom": 0.76, "unenhanced_sommerfeld_coefficient_mJ_per_K2_per_mol_of_atoms": 1.79, "density_g_per_cm3": 15.81, "volume_Å3_per_atom": 13.61, "magnetic_order": "antiferromagnetic", "kind_of_order_is_decided_in_this_method": true, "net_moment_μB_per_formula_unit": 0.0, "formation_energy_with_spin_orbit_eV_per_atom": -0.059, "band_gap_with_spin_orbit_eV": 0.0, "states_at_fermi_level_with_spin_orbit_per_eV_per_atom": 0.78, "dimensions_of_bonding": 3, "is_polar": true, "nearest_neighbours_Å": {"Ru–Ir": 2.64, "Ru–Ru": 2.64, "Fe–Ir": 2.65}, "neighbours": {"Fe": "6 Ir at 2.65 to 2.73 Å and 6 Ru at 2.66 to 2.73 Å [anticuboctahedron]", "Ru1": "6 Ru at 2.65 to 2.71 Å, 4 Ir (2 at 2.66, 1 at 2.69 and 1 at 2.71 Å) and 2 Fe at 2.69 and 2.70 Å [anticuboctahedron]", "Ru2": "4 Ru (2 at 2.64, 1 at 2.70 and 1 at 2.71 Å), 6 Ir at 2.65 to 2.73 Å and 2 Fe at 2.70 and 2.73 Å [anticuboctahedron]", "Ru3": "6 Ir at 2.64 to 2.71 Å, 5 Ru at 2.64 to 2.70 Å and 1 Fe at 2.66 Å [anticuboctahedron]", "Ir1": "8 Ru at 2.64 to 2.73 Å, 2 Ir at 2.67 Å and 2 Fe at 2.69 and 2.73 Å [anticuboctahedron]", "Ir2": "2 Fe at 2.65 and 2.66 Å, 7 Ru at 2.65 to 2.71 Å and 3 Ir (1 at 2.67 and 2 at 2.69 Å) [anticuboctahedron]"}, "lowest_mixture_of_other_formulas": [{"formula": "Ru2Ir", "space_group": "Cmcm", "share_of_atoms": 0.75, "formation_energy_eV_per_atom": -0.057, "structure_is_from": "Alexandria"}, {"formula": "FeIr", "space_group": "Pm-3m", "share_of_atoms": 0.25, "formation_energy_eV_per_atom": -0.2, "structure_is_by_analogy": true}], "energy_above_that_mixture_meV_per_atom": 39}, "structure": {"cell": {"a": 8.593, "b": 5.413, "c": 4.683}, "sites": [["Fe", "2a", 0, 0.1261, 0], ["Ru", "2a", 0, 0.3727, 0.5], ["Ru", "2a", 0, 0.8733, 0.4967], ["Ru", "4b", 0.251, 0.3755, 0.8332], ["Ir", "2a", 0, 0.6222, 0.0025], ["Ir", "4b", 0.2504, 0.1231, 0.3331]], "relaxed_in": "r²SCAN", "before_relaxation": {"source": "a calculated one from the Alexandria database", "space_group": "Pmn2_1", "cell": {"a": 8.649, "b": 5.449, "c": 4.718}, "sites": [["Fe", "2a", 0, 0.1266, 0], ["Ru", "2a", 0, 0.3757, 0.4992], ["Ru", "2a", 0, 0.8763, 0.4992], ["Ru", "4b", 0.2496, 0.373, 0.8355], ["Ir", "2a", 0, 0.6241, 0.0028], ["Ir", "4b", 0.25, 0.1239, 0.3338]]}}, "run_times": {"relaxation_and_ground_state": ["The learned potential PET-OMat, first guess at the structure, which DFT may not use (16 atoms): 7 s on 4 vCPUs (AMD EPYC).", "r²SCAN single point, 2 runs (16 atoms): 34 s (150 k-points, light settings) and 49 s (48 k-points, spin-polarised) on 4 vCPUs (Intel Xeon).", "r²SCAN single point, 14 runs (spin-polarised): from 12 s (16 atoms, 180 k-points, light settings) to 2.1 min (32 atoms, 216 k-points) on 16 vCPUs, summing to 11 min.", "r²SCAN relaxation, 3 runs (spin-polarised): from 64 s (16 atoms, 180 k-points, 5 steps) to 1.9 min (32 atoms, 96 k-points, 5 steps) on 16 vCPUs (Intel Xeon), summing to 4.7 min.", "r²SCAN single point with band energies (32 atoms, 216 k-points, bands at 119 k-points, spin-polarised): 5.7 min on 16 vCPUs (Intel Xeon).", "r²SCAN single point with density of states (32 atoms, 54 k-points, 432-point k-mesh for the density of states, spin-polarised): 5.0 min on 16 vCPUs (Intel Xeon).", "r²SCAN+SOC single point with density of states (32 atoms, 54 k-points, 432-point k-mesh for the density of states): 5.0 min on 16 vCPUs (Intel Xeon).", "Together these used 8.4 vCPU-hours."]}}